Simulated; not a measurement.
{"material": "amorphous SiO₂/largely crystalline HfO₂ with an oxide layer of 75% P and 25% Ge", "family": "dipole layers between amorphous silica and largely crystalline hafnia", "design": {"dopant": "P", "codopant": "Ge", "share": 25}, "added_cations_1e14_per_cm2": {"Ge": 1.81, "P": 5.44}, "method": "Learned potentials made this structure. NEP89 quenched the two films, and PET-MAD relaxed them, and then, with every mass set to 25 u, melted the middle of the stack at 5000 K, held it at 3200 K for 4.5 ps, cooled it to 1400 K in 9 ps and then to 100 K, and relaxed it. r²SCAN at 500 eV (PAW, Γ point, dipole correction) then relaxed it for up to 12 steps, towards 0.12 eV/Å. Atoms tagged 0 stayed where the potentials put them, and those tagged 2 moved as one body. The undoped stacks' and crystalline oxides' values were calculated beforehand in the DFT code, with the same PAW files. A threshold shift is the vacuum step of a blank, which is the same stack with a layer of HfO₂, less this stack's. In trials with P alone, no chain of bonds joined the silica to the hafnia in 3 of 16 cells. The shift of such a cell is that of two separate faces with the oxide between them, and not of a bonded gate stack.", "check_against_measurements": "This method missed its check: for six elements, differences between mean shifts were 0.32 V off, where 0.25 was allowed and predicting no change gives 0.44. That supports a large change's direction, and not its size. The other quantities are unchecked. No measured shift was compared for Ge. No measured shift was compared for P.", "limits": "There is no silicon channel, gate metal or fixed charge, and the layer was put at the interface by hand. The potentials have no explicit long-range electrostatics. PET-MAD's energies favour large dipoles more than r²SCAN's do, so it probably exaggerates differences between layers. The slab's free faces can set its gap. The melt's height is fixed by an assumed volume for each oxide, which the added thickness mostly repeats.", "note": "This is one small glass. Its step scatters from glass to glass by 0.6 to 1.2 V, depending on the layer, so only the mean of many is a prediction. A state's shares are as the DFT code divides it among the atoms, and another division would give other shares.", "zero_of_the_shifts": "The blank only adds HfO₂ to HfO₂, which should shift nothing, yet its vacuum step lies 0.26 ± 0.05 V from that of the stack with no layer, for an unknown cause. So the zero of these shifts is unsure by about that much, and those from the blank were mostly more negative than the measured ones. This layer's mean shift is negative from the blank and positive from the stack with no layer, so the calculation doesn't show which way it moves a threshold.", "threshold_shift_of_all_cells_V": {"mean": -0.185, "standard_error": 0.107, "cells": 119, "mean_from_the_stack_with_no_layer": 0.08}, "r2SCAN": {"vacuum_step_hafnia_less_silica_eV": -1.11, "slab_gap_eV": 3.973, "highest_filled_state_shares": {"Si": 0.0, "O": 0.93, "Hf": 0.07, "P": 0.0, "Ge": 0.0}, "lowest_empty_state_shares": {"Si": 0.0, "O": 0.46, "Hf": 0.47, "P": 0.02, "Ge": 0.05}, "threshold_shift_V": -0.417, "largest_force_left_eV_per_angstrom": 0.381, "dopants": {"Ge": {"effective_coordination_number": 3.94, "oxygen_bond_angstrom": 1.738, "share_of_its_oxygens_on_Si": 0.25, "share_of_its_oxygens_on_Hf": 0.12}, "P": {"effective_coordination_number": 3.92, "oxygen_bond_angstrom": 1.54, "share_of_its_oxygens_on_Si": 0.22, "share_of_its_oxygens_on_Hf": 0.48}}, "Si_O_Si_bridges": 45, "oxygens_on_one_Si": 7, "O_O_bonds": 0}, "structure_from_the_learned_potentials": {"cell_angstrom": [10.5, 10.5, 30.0], "elements": "Si Si O O Si O Si O Si Si O O O O O O Si O O Si O O Si O O O O O Si O O O O Si O O Si Si O O Si O Si Si O O Si Si O O O O O O Si O O O O O O O Si O O Si O Si Si O O Si O O O Hf Hf O Hf Hf O Hf Hf O O O O O O Hf O O O O O O O O O Hf Hf O O O Hf Hf O O O Hf O O O O Hf O Hf O O Hf Hf O Hf Hf Hf Hf O O O O O Hf O Hf O O O O O Hf O O O Hf O O O O P O O O O O O P O O P P O O Ge O O O P Ge O O P", "tags": "101011110001111000100001101100000001100111100011101010011100011000010001112212221112122122111221222121121112122221211122121121211122221121211122111111111111111111111111111", "positions_angstrom": [[0.47, 4.211, 11.828], [3.743, 7.962, 6.139], [9.232, 7.779, 12.992], [6.683, 7.696, 8.034], [8.866, 6.601, 11.931], [1.133, 7.643, 9.521], [7.209, 0.511, 11.54], [2.719, 5.627, 9.179], [7.82, 4.75, 7.192], [2.595, 2.684, 7.468], [5.491, 1.182, 6.305], [0.669, 0.295, 19.028], [4.65, 5.473, 12.442], [7.645, 10.24, 12.911], [6.325, 10.128, 10.462], [7.615, 5.301, 8.711], [2.109, 6.927, 8.448], [10.08, 1.79, 8.305], [5.903, 6.773, 10.398], [6.416, 6.373, 8.919], [4.412, 10.348, 8.267], [3.906, 3.559, 7.788], [4.159, 0.345, 6.731], [6.268, 1.752, 11.996], [8.618, 1.029, 10.933], [9.396, 4.462, 7.029], [3.945, 2.776, 12.609], [4.204, 1.119, 10.525], [6.806, 7.455, 6.422], [1.114, 6.364, 7.317], [6.284, 1.548, 8.802], [2.072, 2.208, 8.905], [2.573, 7.153, 5.287], [4.028, 4.717, 8.909], [5.128, 5.672, 8.256], [0.222, 3.595, 10.336], [10.064, 8.071, 9.568], [6.64, 1.864, 7.236], [7.368, 5.939, 6.167], [2.077, 4.488, 12.036], [8.909, 0.206, 13.827], [10.037, 5.5, 12.06], [10.032, 0.257, 11.251], [9.496, 8.738, 6.494], [3.752, 9.564, 5.839], [1.523, 3.654, 6.795], [4.672, 1.44, 12.046], [0.594, 2.218, 9.52], [4.267, 4.053, 10.363], [0.493, 5.216, 5.099], [7.338, 6.162, 12.35], [6.892, 3.44, 6.959], [10.294, 3.237, 13.006], [9.544, 8.254, 8.055], [1.056, 6.641, 5.724], [9.018, 7.115, 10.394], [10.009, 9.414, 10.415], [0.733, 1.142, 10.705], [3.296, 7.754, 7.703], [2.926, 1.389, 6.578], [8.011, 1.134, 6.839], [10.202, 0.085, 12.847], [3.703, 4.234, 11.881], [10.473, 7.84, 5.542], [5.292, 7.533, 5.807], [9.605, 1.288, 6.811], [10.063, 10.273, 6.429], [5.276, 0.477, 9.491], [0.107, 3.94, 6.091], [7.954, 8.522, 5.952], [10.096, 2.412, 5.702], [5.785, 6.586, 11.998], [3.59, 5.346, 20.623], [3.426, 9.257, 17.311], [1.983, 3.985, 23.084], [8.702, 0.484, 24.466], [6.883, 8.857, 19.684], [4.701, 7.49, 22.89], [3.456, 0.486, 24.475], [6.117, 2.236, 23.365], [7.638, 7.367, 15.315], [2.072, 9.464, 18.838], [5.063, 3.979, 20.43], [9.953, 3.988, 22.88], [8.374, 0.014, 19.756], [9.952, 0.487, 22.883], [4.752, 2.239, 24.842], [8.808, 2.37, 20.633], [4.702, 0.49, 22.888], [0.869, 5.736, 23.366], [3.587, 2.605, 20.94], [8.807, 4.095, 15.059], [8.524, 7.966, 20.228], [9.951, 7.487, 22.88], [1.982, 7.488, 23.085], [6.405, 0.655, 15.191], [10.0, 2.239, 24.84], [7.56, 9.237, 24.889], [7.559, 5.732, 24.894], [7.661, 3.941, 17.041], [6.117, 9.236, 23.367], [7.18, 1.801, 17.366], [8.892, 1.738, 14.387], [2.309, 2.236, 24.901], [10.341, 7.315, 20.71], [10.135, 0.635, 20.672], [1.87, 7.617, 19.782], [2.31, 9.237, 24.9], [0.397, 9.281, 21.262], [3.454, 7.486, 24.477], [7.231, 0.486, 23.074], [4.702, 3.994, 22.89], [1.982, 0.486, 23.087], [5.819, 0.278, 19.264], [0.869, 2.236, 23.369], [6.093, 2.216, 21.117], [0.776, 3.71, 17.242], [6.399, 5.309, 21.242], [10.001, 9.232, 24.84], [8.706, 7.483, 24.466], [1.955, 3.902, 20.841], [7.558, 2.234, 24.889], [4.484, 0.608, 20.746], [8.221, 4.296, 20.925], [0.868, 9.235, 23.368], [3.728, 7.435, 20.78], [7.232, 3.986, 23.075], [7.046, 8.396, 17.577], [0.71, 5.717, 17.073], [0.868, 2.216, 21.306], [7.228, 7.484, 23.082], [3.454, 3.986, 24.476], [10.0, 5.734, 24.837], [8.705, 3.984, 24.465], [1.022, 5.692, 21.372], [0.478, 2.865, 15.334], [4.751, 5.737, 24.852], [9.362, 5.557, 20.171], [2.308, 5.737, 24.896], [7.285, 1.642, 19.44], [0.108, 7.233, 15.262], [7.074, 3.805, 19.173], [4.753, 9.239, 24.846], [6.114, 5.734, 23.373], [4.689, 1.398, 16.799], [7.07, 5.88, 17.164], [3.304, 1.006, 18.843], [2.491, 6.985, 15.985], [4.098, 8.988, 12.907], [1.426, 3.826, 19.037], [2.556, 2.594, 17.008], [5.186, 7.587, 19.584], [5.889, 9.433, 21.346], [4.532, 0.014, 12.878], [3.733, 8.872, 14.43], [9.748, 3.049, 14.469], [3.269, 9.53, 20.558], [5.386, 8.038, 12.723], [6.119, 1.703, 16.165], [6.773, 7.276, 16.621], [5.295, 7.271, 16.11], [9.136, 9.697, 15.073], [9.148, 8.013, 14.693], [3.032, 8.644, 11.972], [4.548, 3.195, 18.52], [0.818, 8.259, 17.451], [1.028, 7.098, 16.523], [3.794, 8.212, 16.035], [6.173, 3.205, 15.789], [9.41, 3.376, 17.671], [3.712, 2.096, 17.843]]}, "structure_after_r2SCAN": {"cell_angstrom": [10.5, 10.5, 30.0], "elements": "Si Si O O Si O Si O Si Si O O O O O O Si O O Si O O Si O O O O O Si O O O O Si O O Si Si O O Si O Si Si O O Si Si O O O O O O Si O O O O O O O Si O O Si O Si Si O O Si O O O Hf Hf O Hf Hf O Hf Hf O O O O O O Hf O O O O O O O O O Hf Hf O O O Hf Hf O O O Hf O O O O Hf O Hf O O Hf Hf O Hf Hf Hf Hf O O O O O Hf O Hf O O O O O Hf O O O Hf O O O O P O O O O O O P O O P P O O Ge O O O P Ge O O P", "tags": "101011110001111000100001101100000001100111100011101010011100011000010001112212221112122122111221222121121112122221211122121121211122221121211122111111111111111111111111111", "positions_angstrom": [[0.632, 4.041, 11.844], [3.743, 7.962, 6.139], [9.543, 7.572, 12.89], [6.683, 7.696, 8.034], [9.039, 6.407, 11.886], [1.184, 7.72, 9.5], [7.303, 0.406, 11.503], [2.717, 5.623, 9.181], [7.82, 4.75, 7.192], [2.595, 2.684, 7.468], [5.491, 1.182, 6.305], [1.414, -0.324, 18.896], [4.807, 5.4, 12.449], [7.752, 10.013, 12.778], [6.39, 10.082, 10.397], [7.615, 5.301, 8.711], [2.109, 6.927, 8.448], [10.08, 1.79, 8.305], [5.966, 6.76, 10.407], [6.416, 6.373, 8.919], [4.412, 10.348, 8.267], [3.906, 3.559, 7.788], [4.159, 0.345, 6.731], [6.37, 1.635, 12.023], [8.686, 1.018, 10.931], [9.396, 4.462, 7.029], [4.085, 2.724, 12.615], [4.264, 1.049, 10.567], [6.806, 7.455, 6.422], [1.114, 6.364, 7.317], [6.284, 1.548, 8.802], [2.072, 2.208, 8.905], [2.573, 7.153, 5.287], [4.028, 4.717, 8.909], [5.128, 5.672, 8.256], [0.302, 3.454, 10.374], [10.082, 8.01, 9.557], [6.64, 1.864, 7.236], [7.368, 5.939, 6.167], [2.216, 4.43, 12.019], [8.895, -0.046, 13.911], [10.098, 5.223, 12.142], [10.037, 0.138, 11.27], [9.496, 8.738, 6.494], [3.752, 9.564, 5.839], [1.523, 3.654, 6.795], [4.775, 1.356, 12.076], [0.612, 2.095, 9.533], [4.336, 4.041, 10.343], [0.493, 5.216, 5.099], [7.486, 6.063, 12.297], [6.892, 3.44, 6.959], [10.669, 2.941, 12.984], [9.544, 8.254, 8.055], [1.056, 6.641, 5.724], [9.22, 6.871, 10.342], [9.839, 9.3, 10.433], [0.769, 0.931, 10.628], [3.296, 7.754, 7.703], [2.926, 1.389, 6.578], [8.011, 1.134, 6.839], [10.202, -0.098, 12.841], [3.838, 4.178, 11.883], [10.473, 7.84, 5.542], [5.292, 7.533, 5.807], [9.605, 1.288, 6.811], [10.063, 10.273, 6.429], [5.312, 0.447, 9.484], [0.107, 3.94, 6.091], [7.954, 8.522, 5.952], [10.096, 2.412, 5.702], [5.938, 6.51, 11.996], [4.388, 4.641, 20.529], [4.203, 8.46, 17.485], [2.804, 3.275, 22.943], [9.524, -0.226, 24.325], [7.678, 8.164, 19.546], [5.522, 6.78, 22.75], [4.277, -0.224, 24.334], [6.938, 1.526, 23.224], [8.3, 6.771, 15.233], [2.764, 8.762, 18.848], [5.857, 3.289, 20.322], [10.775, 3.278, 22.739], [9.148, -0.669, 19.622], [10.774, -0.223, 22.743], [5.573, 1.529, 24.701], [9.604, 1.684, 20.476], [5.523, -0.22, 22.747], [1.691, 5.026, 23.225], [4.387, 1.905, 20.798], [9.477, 3.795, 15.143], [9.351, 7.28, 20.014], [10.772, 6.777, 22.74], [2.803, 6.778, 22.945], [7.246, 0.218, 15.028], [10.821, 1.529, 24.699], [8.381, 8.527, 24.749], [8.381, 5.022, 24.754], [8.41, 3.435, 17.016], [6.938, 8.526, 23.227], [7.967, 1.216, 17.237], [9.252, 1.496, 14.45], [3.131, 1.526, 24.76], [11.144, 6.604, 20.575], [10.905, -0.043, 20.536], [2.656, 6.873, 19.682], [3.132, 8.527, 24.759], [1.235, 8.595, 21.068], [4.276, 6.776, 24.336], [8.053, -0.224, 22.933], [5.523, 3.284, 22.749], [2.803, -0.224, 22.946], [6.595, -0.389, 19.12], [1.69, 1.526, 23.228], [6.898, 1.507, 20.996], [1.539, 3.17, 17.072], [7.2, 4.615, 21.135], [10.822, 8.522, 24.699], [9.527, 6.772, 24.326], [2.735, 3.21, 20.673], [8.38, 1.524, 24.748], [5.273, -0.081, 20.609], [9.018, 3.584, 20.847], [1.69, 8.525, 23.228], [4.535, 6.72, 20.665], [8.053, 3.276, 22.934], [7.672, 7.838, 17.428], [1.463, 5.153, 16.625], [1.666, 1.53, 21.153], [8.05, 6.774, 22.941], [4.276, 3.276, 24.336], [10.822, 5.023, 24.696], [9.526, 3.273, 24.324], [1.81, 4.971, 21.238], [1.041, 2.336, 15.2], [5.573, 5.027, 24.711], [10.124, 4.863, 20.092], [3.13, 5.027, 24.756], [8.067, 0.952, 19.31], [0.67, 6.968, 15.108], [7.834, 3.14, 19.092], [5.575, 8.529, 24.705], [6.936, 5.024, 23.232], [5.482, 0.756, 16.648], [7.677, 5.323, 17.1], [4.066, 0.343, 18.694], [3.095, 6.657, 15.595], [4.361, 8.89, 13.15], [2.237, 3.331, 18.85], [3.302, 1.946, 16.863], [6.017, 6.856, 19.515], [6.726, 8.757, 21.206], [4.655, -0.071, 12.91], [4.53, 8.9, 14.729], [10.26, 2.671, 14.46], [4.074, 8.824, 20.474], [5.603, 7.973, 12.701], [6.885, 1.204, 16.086], [7.392, 6.696, 16.494], [5.925, 6.692, 15.945], [9.407, 9.351, 15.021], [9.659, 7.712, 14.594], [3.105, 8.41, 12.575], [5.299, 2.533, 18.384], [1.533, 7.624, 17.378], [1.672, 6.624, 16.261], [4.47, 7.715, 16.008], [6.877, 2.699, 15.762], [10.188, 2.887, 17.602], [4.453, 1.441, 17.707]]}, "run_times": ["melt and quench of 2 cells with the learned potential PET-MAD, 64 runs (171 atoms): 2,592 to 8,457 s each on 4 vCPUs (AMD EPYC, Intel Xeon).", "r²SCAN relaxation, 127 runs (171 atoms): 116 to 1,870 s each on 16 vCPUs (AMD EPYC, Intel Xeon).", "HSE06 single point, 4 runs (171 atoms): 499 to 594 s each on 16 vCPUs (AMD EPYC)."]}